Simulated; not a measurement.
{"formula": "ZnSiF6", "space_group": "R-3", "property": "quasiparticle band gap", "method": {"name": "G₀W₀ from r²SCAN, without phonons or spin–orbit coupling, but for the values that name the coupling", "program": "dft", "known_error": "In our tests on 11 crystals to which it gave over 7 eV, G₀W₀ from r²SCAN missed the measured band gap by 0.45 eV on average and by up to 0.9, and was too wide in all five oxides and too narrow in three of four fluorides."}, "notes": ["For the gap with spin–orbit coupling, each band edge is moved as the coupling moves it in r²SCAN.", "Excitons absorb light below this gap: in our calculations on halides by 0.1 eV in a network with a narrow gap, as in PbI₂, and by 0.5 to 2.3 eV where the gap is wide or the complexes are separate, as in NaCl, LiF and Cs₂TiBr₆.", "The DFT code gives the quasiparticle levels, and our own scripts extrapolate them in plane waves and k-points and interpolate them onto a denser mesh of k-points.", "Coordinates of k are in the reciprocal axes of the conventional cell."], "caution": "Some of these results are doubtful; see the notes after them.", "structure": {"cell": {"a": 4.873, "c": 12.89}, "sites": [["Zn", "3a", 0, 0, 0], ["Si", "3b", 0, 0, 0.5], ["F", "18f", 0.0342, 0.4015, 0.2424]], "relaxed_in": "r²SCAN", "starting_structure": "a calculated one, made by putting other elements into a structure from the Materials Project or the Crystallography Open Database and relaxing it with the learned potential PET-OMat"}, "values": {"band_gap_eV": 11.34, "gap_type": "indirect", "valence_top_at": "zone-boundary point k = (0, 0.5, 1)", "conduction_bottom_at": "Γ", "least_direct_gap_eV": 11.54, "least_direct_gap_at": "Γ", "numerical_error_eV": 0.14, "quasiparticle_weight_at_valence_top": 0.83, "quasiparticle_weight_at_conduction_bottom": 0.89, "gap_between_the_same_states_in_r²SCAN_eV": 6.86, "gap_between_the_same_states_with_bare_exchange_eV": 20.1, "band_gap_with_spin_orbit_eV": 11.34, "least_direct_gap_with_spin_orbit_eV": 11.53}, "ground_state": {"method": "r²SCAN", "program": "dft", "energy_above_hull_meV_per_atom": 0, "band_gap_eV": 6.86, "magnetic_order": "none"}, "notes_on_the_results": {"notes": ["Those differ slightly, which adds to the error of any difference between the runs, and can by itself fail a check.", "On 64 k-points, with the screening and the empty bands cut off at 100 eV, G₀W₀'s gap is an unconverged 10.96 eV. Extrapolating the mesh, from 27 and 64 points, changes that by −0.01 eV. Extrapolating the basis, by runs with harder PAW files and cutoffs of up to 260 eV on a coarser mesh, and by a remainder that is fitted to higher cutoffs in small cells, changes it by +0.39 eV. The numerical error is about ±0.14 eV, mostly from the basis.", "Leaving out phonons usually makes so wide a gap wider than the real one, but G₀W₀ itself can fall short here, and the two errors then partly cancel: against measured gaps with the phonons' narrowing removed, G₀W₀ from r²SCAN was 0.3 eV too narrow in MgO and 0.9 in LiF.", "Spin–orbit coupling changes r²SCAN's gap by under 0.02 eV."]}, "run_times": {"this_property": ["G₀W₀@r²SCAN quasiparticle energies with their ground state, 3 runs (8 atoms, 230 bands, 100 eV screening cutoff): from 5 s (2×2×2 k-mesh) to 15 s (4×4×4 k-mesh) on 4 vCPUs, summing to 29 s.", "G₀W₀@r²SCAN quasiparticle energies with their ground state, 3 runs (8 atoms, 2×2×2 k-mesh): from 24 s (249 bands, 105 eV screening cutoff) to 2.6 min (874 bands, 260 eV screening cutoff) on 4 vCPUs (AMD EPYC), summing to 3.9 min.", "r²SCAN single point with band energies (8 atoms, 100 k-points, bands at 15 k-points): 5 s on 4 vCPUs (AMD EPYC).", "r²SCAN+SOC single point with band energies (8 atoms, 100 k-points, with a search for the band edges over many further k-points): 6 s on 16 vCPUs (AMD EPYC).", "Together these used 19 vCPU-minutes."]}}